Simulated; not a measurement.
{"formula": "SiC", "space_group": "P6_3mc", "property": "point defect", "of": {"defect": "Si on C's site", "site": ["C", "2a", 0, 0, 0.1719]}, "method": {"name": "r²SCAN supercell at one k-point, searched from several starting structures in PBEsol, corrected for its size, and set against HSE06's band edges", "program": "VASP 6.6.1, with our DFT code for the band edges and the permittivity, and pydefect 0.10.1 for the correction", "known_error": "This sort of defect wasn't checked systematically, but donors' levels deeper than 0.1 eV were 0.4 eV from measured ones on average, and anion vacancies' 0.6 eV; formation energies were 0.5 eV off for Schottky and Frenkel pairs, nearly all in halides, and a like calculation of neutral oxygen vacancies was 0.8 eV off."}, "notes": ["An electron that might trap itself beside it wasn't sought. Only the nearest neighbours are listed, so longer bonds may be left out.", "The remaining notes are on the crystal's structure and ground state.", "The gap in r²SCAN is typically 20 to 30% too narrow, by our tests."], "caution": "Some of these results are doubtful; see the notes after them.", "values": {"stable_charges": null, "transition_levels": null, "formation_energy_with_fermi_level_at_valence_band_top_eV": null, "formation_energy_with_fermi_level_in_mid_gap_eV": null}, "structure": {"cell": {"a": 3.078, "c": 40.289}, "sites": [["Si", "2a", 0, 0, 0], ["Si", "2a", 0, 0, 0.125], ["Si", "2a", 0, 0, 0.2501], ["Si", "2b", "1/3", "2/3", 0.0625], ["Si", "2b", "1/3", "2/3", 0.3125], ["Si", "2b", "1/3", "2/3", 0.4376], ["Si", "2b", "1/3", "2/3", 0.6876], ["Si", "2b", "1/3", "2/3", 0.8751], ["C", "2a", 0, 0, 0.0469], ["C", "2a", 0, 0, 0.1719], ["C", "2a", 0, 0, 0.297], ["C", "2b", "1/3", "2/3", 0.1095], ["C", "2b", "1/3", "2/3", 0.3594], ["C", "2b", "1/3", "2/3", 0.4844], ["C", "2b", "1/3", "2/3", 0.7346], ["C", "2b", "1/3", "2/3", 0.9221]], "relaxed_in": "r²SCAN", "starting_structure": "a calculated one from the Materials Project"}, "ground_state": {"method": "r²SCAN", "program": "our DFT code", "energy_above_hull_meV_per_atom": 0, "magnetic_order": "none"}, "notes_on_the_results": {"notes": ["Charges from +2 to −2 were calculated, in a supercell of 288 atoms whose images lie 9.2 Å apart. There, at one mean-value k-point, away from Γ, VASP relaxed 17 defect structures with PBEsol, and then, with r²SCAN, the best at each charge that the defect held. A relaxation stops, often at its first step in the second functional, once it is predicted to gain under 4 meV more in the first or 8 meV in the second, and that gain is counted. One that runs out of steps may have up to 50 meV left. The size correction (after Kumagai and Oba) uses a static permittivity of 9.8 to 10.3 by axis. Of three sites it is on the one that is lowest at a charge of 0, by 0.04 and 0.04 eV in PBEsol. Its other charges were started only there, and on another site its levels may differ. Of the eight sites that C has, only three were calculated.", "The band edges are HSE06's, by our DFT code, 2.9 eV apart. Aligned by the mean electrostatic potential, HSE06's valence-band top lies 0.49 eV below r²SCAN's, and its conduction-band bottom 0.03 eV above r²SCAN's, whose gap is 2.35 eV with the supercell's settings. Unless it is said below, a deep level stays put while those edges move, so its depth changes by that edge's shift.", "The defect's levels aren't settled, since at a charge of +2 a run didn't finish or didn't settle.", "The study goes on without counting those runs of the defect, so none of the numbers below is settled. That leaves no calculated state at a charge of +2, though one there may be stable. It may lie far lower, so any formation energy below may be far too high, and any charge beyond those that were calculated is a guess. The states that are counted give no level in the gap.", "At a charge of 0, it has 4 Si at 2.13 Å, where C had 4 Si at 1.89 Å.", "Formation energy, not settled: 3.85 eV with the Fermi level in mid-gap (3.85 eV at the valence-band top and 3.85 eV at the conduction-band bottom), under the conditions of growth that favour the defect most, with chemical potentials, counted from the elements at 0 K, of 0.00 eV for Si and −0.60 eV for C, in equilibrium with elemental Si. Under the conditions that favour it least, it costs 1.20 eV more.", "At a charge of +2 at least one starting structure didn't settle, or rearranged the whole cell, and is left out.", "These further numbers aren't settled. A state at a charge of +1 isn't counted, since a carrier might trap itself more deeply. If it is counted, then by r²SCAN's own states, at +1 and 0, (+1/0) lies 0.80 eV above the valence-band top. At a charge of +1 the search for a trapped hole found one that is bound by 0.76 eV, but only 24% of it lies on its leading atom. The distortion that traps the hole costs 0.35 eV, so that its light would peak at 1.76 eV.", "The remaining notes are on the crystal's structure and ground state.", "One structure of this formula that might lie lower, SiC (a second form in space group R3m, with 98 atoms in its primitive cell), went uncalculated, so the energy above the hull may be too low."]}, "run_times": {"this_property": ["Our DFT code, r²SCAN single point (32 atoms, 64 k-points): 8 s on 4 vCPUs (AMD EPYC).", "Our DFT code, HSE06 single point (32 atoms, 64 k-points): 62 s on 16 vCPUs (AMD EPYC).", "Our DFT code, r²SCAN single point with band energies (32 atoms, 100 k-points, bands at 4 k-points): 11 s on 4 vCPUs (AMD EPYC).", "Our DFT code, r²SCAN DFPT Γ-point phonons, permittivity and Born charges with their ground state (32 atoms, 64 k-points, further k-points of its own for the field's response): 94 s on 16 vCPUs (AMD EPYC).", "pydefect, finite-size charge corrections, 15 runs: 4 to 17 s each on 4 vCPUs, summing to 1.8 min.", "Its runs, timed or not, include those on the perfect crystal, and any on an element, but not those behind its hull of competing phases."]}}